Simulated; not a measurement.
{"formula": "CoNi2", "space_group": "C2/m", "property": "electric field gradients and quadrupole couplings", "method": {"name": "r²SCAN", "program": "our DFT code", "known_error": "In our tests on 74 crystals, none a known magnet or with a U, 83 quadrupole couplings lay typically 10% from the measured ones, but small ones can be far off, and in four salts with nearly degenerate d orbitals Fe's Mössbauer splittings were mostly 1.6 to 3 times too large."}, "notes": ["The gradients are for atoms at rest. Vzz is the tensor's principal value of largest size. A coupling is the size of eQVzz/h, for the isotope's tabulated quadrupole moment Q (Stone, IAEA, INDC(NDS)-0833, 2021). A site's number counts its element's sites in the structure's order.", "The gradients are those of the magnetic state, whose order, uneven filling of the orbitals or slight distortion can give a site a gradient or an asymmetry that the structure's symmetry forbids. Where it makes a site's atoms differ, the largest is given. An NQR line leaves out the hyperfine field of that order, which would split it.", "The remaining notes are on the crystal's structure and ground state.", "r²SCAN puts the magnetic metals Cr, Fe and Co too low in energy beside many of their compounds, so one that has been made can seem unstable, most of all where that element is among its competing phases.", "r²SCAN can give a metal moments that are too large, or that the real one lacks, and can choose the wrong order."], "caution": "Some of these results are doubtful; see the notes after them.", "values": {"sites": {"Co": {"Vzz_1e21_V_per_m2": -2.32, "asymmetry": 0.78, "Vzz_axis": "towards a neighbouring Co", "isotope": "59Co", "quadrupole_coupling_size_MHz": 23.6, "highest_NQR_line_MHz": 4.72}, "Ni1": {"Vzz_1e21_V_per_m2": -2.54, "asymmetry": 0.42, "isotope": "61Ni", "quadrupole_coupling_size_MHz": 9.95, "highest_NQR_line_MHz": 5.12}, "Ni2": {"Vzz_1e21_V_per_m2": -1.5, "asymmetry": 0.94, "isotope": "61Ni", "quadrupole_coupling_size_MHz": 5.86, "highest_NQR_line_MHz": 3.34}}}, "structure": {"cell": {"a": 9.201, "b": 2.422, "c": 6.778, "beta": 121.79}, "sites": [["Co", "4i", 0.13, 0, 0.1684], ["Ni", "4i", 0.1338, 0, 0.5169], ["Ni", "4i", 0.3859, 0, 0.1615]], "relaxed_in": "r²SCAN", "starting_structure": "a calculated one from the Alexandria database"}, "ground_state": {"method": "r²SCAN", "program": "our DFT code", "energy_above_hull_meV_per_atom": 88, "magnetic_order": "ferromagnetic"}, "notes_on_the_results": {"notes": ["By Löwdin's projections, Co's d orbitals hold 7.73 electrons, and dxy + dx²−y² − (dxz + dyz)/2 − dz² is −0.04, with z along the axis of Vzz. These counts move charge from anions to cations, so they compare only between sites with like neighbours, and to about 0.03 electron. A positive imbalance makes Vzz more positive, but uneven p orbitals, which aren't counted, often outweigh it.", "The gradient at Ni1 and Ni2 is less sure than the known error says. In our repeats of gradients over 0.3 × 10²¹ V/m² that passed our other checks, our DFT code's and VASP's sizes differed by over a quarter at 17 of 48 sites of Ni and 12 of 44 of Ir, against 4% of all others.", "At Ni1 and Ni2, a coarser mesh of k-points may change the gradient by up to a quarter, or by 0.04 × 10²¹ V/m² where it is small.", "Where the asymmetry is near 1, Vzz's sign and axis say little.", "The remaining notes are on the crystal's structure and ground state.", "Another structure of this formula, one from Alexandria in space group Immm, lies 83 meV per atom below the crystal."]}, "run_times": {"this_property": ["Our DFT code, r²SCAN single point with electric field gradients, 2 runs (6 atoms, spin-polarised): 3.2 min (3,024 k-points) and 4.3 min (6,468 k-points) on 16 vCPUs (Intel Xeon).", "Our DFT code, r²SCAN single point (6 atoms, 1,323 k-points, spin-polarised): 51 s on 16 vCPUs (Intel Xeon).", "Together these used 2.2 vCPU-hours."]}}